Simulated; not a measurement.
{"formula": "Fr3NaBr4", "space_group": "Cmmm", "property": "spin–orbit splittings at the band edges", "method": {"name": "r²SCAN with spin–orbit coupling", "program": "dft", "known_error": "In our tests on 11 semiconductors with no atom heavier than tellurium, r²SCAN's split-off energies were typically 5% under the measured ones (in Carrier and Wei, arXiv:cond-mat/0403409), while its gaps are usually too narrow, and its spin splittings have had only one test against measurement (Sakano et al., arXiv:1205.3005)."}, "notes": ["The bands, and so the gap, were made self-consistent with spin–orbit coupling, with no atom moved.", "The crystal has an inversion, which with time reversal keeps every level twofold, so no band's spins are split.", "Coordinates of k are in the reciprocal axes of the conventional cell.", "The remaining notes are on the crystal's structure and ground state.", "Nearly all the compounds of Fr from which the hull is built are copies of like elements' compounds, so a missing competing phase is likelier than usual.", "The gap of a halide in r²SCAN+rVV10 is typically 25 to 35% too narrow, by our tests.", "With spin–orbit coupling a gap in r²SCAN+rVV10 is usually too narrow, so it needn't be nearer the real one than the gap without."], "values": {"r²SCAN_gap_without_the_coupling_eV": 4.08, "r²SCAN_gap_with_the_coupling_eV": 3.79, "valence_top_at": "zone-boundary point k = (0, 1, 0.5)", "conduction_bottom_at": "Γ", "valence_spin_splitting_meV": 0, "valence_spin_splitting_coefficient_α_eV_Å": 0, "conduction_spin_splitting_meV": 0, "conduction_spin_splitting_coefficient_α_eV_Å": 0}, "structure": {"cell": {"a": 9.98, "b": 14.106, "c": 5.001}, "sites": [["Fr", "2a", 0, 0, 0], ["Fr", "4f", 0.25, 0.25, 0.5], ["Na", "2b", 0.5, 0, 0], ["Br", "4h", 0.2805, 0, 0.5], ["Br", "4i", 0, 0.2822, 0]], "relaxed_in": "r²SCAN+rVV10", "starting_structure": "a guess, made by putting other elements into another crystal's structure, with its cell estimated from like compounds, by learned potentials and a fit to DFT's volumes"}, "ground_state": {"method": "r²SCAN+rVV10", "program": "dft", "energy_above_hull_meV_per_atom": 109, "magnetic_order": "none"}, "notes_on_the_results": {"notes": ["Without the coupling, the valence edge at the zone-boundary point k = (0, 1, 0.5) has three levels within 38 meV. With it, the second pair of levels there lies 176 meV lower than the first, and the third 587 meV lower. The closest fit to one threefold level has a split-off energy of 499 meV. That doesn't count as a value, since the fit misses one of the levels by 77 meV.", "Without the coupling, the conduction edge isn't a threefold level that lies clear of the other bands, so it gets no split-off energy."]}, "run_times": {"this_property": ["r²SCAN single point, 2 runs (8 atoms): 12 s (32 k-points) and 25 s (120 k-points) on 4 vCPUs (Intel Xeon).", "r²SCAN single point with band energies, 2 runs (8 atoms, 32 k-points): 19 s (bands at 12 k-points) and 31 s (bands at 46 k-points) on 4 vCPUs (Intel Xeon).", "r²SCAN+SOC single point with band energies (8 atoms, 32 k-points, with a search for the band edges over many further k-points): 3.8 min on 16 vCPUs (Intel Xeon).", "Together these used 66 vCPU-minutes."]}}